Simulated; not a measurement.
{"formula": "Li3Sr2TaN4", "space_group": "Pnnm", "property": "lattice thermal conductivity", "of": {"temperature_K": 600}, "method": {"name": "the phonons' Boltzmann equation with three-phonon, four-phonon and isotope scattering, and wave-like tunnelling between branches, on forces from r²SCAN", "program": "The DFT code, phono3py 4.13 and FourPhonon 1.3, with our own scripts for the force constants", "known_error": "In our tests near 300 K, some in PBEsol, crystals that were too anharmonic for this method or had imaginary modes came out at 0.3 to 4 times the measured value."}, "notes": ["The crystal is taken as perfectly ordered, and any mixing of its elements on one kind of site, as in a solid solution, would usually lower the conductivity, and greatly if their masses differ widely.", "An element's sites are numbered in the order in which the structure lists them.", "Wavevectors q are in the reciprocal axes of the conventional cell.", "The values leave out spin–orbit coupling.", "The remaining notes are on the crystal's structure and ground state.", "The gap in r²SCAN is typically 20 to 30% too narrow, by our tests."], "caution": "Some of these results are doubtful; see the notes after them.", "structure": {"cell": {"a": 8.683, "b": 8.973, "c": 6.977}, "sites": [["Li", "4g", 0.2043, 0.422, 0], ["Li", "8h", 0.0205, 0.3661, 0.2388], ["Sr", "4e", 0, 0, 0.2607], ["Sr", "4g", 0.2403, 0.7525, 0], ["Ta", "4g", 0.2864, 0.1373, 0], ["N", "4g", 0.0754, 0.2217, 0], ["N", "4g", 0.4534, 0.2827, 0], ["N", "8h", 0.1975, 0.5193, 0.2653]], "relaxed_in": "r²SCAN", "starting_structure": "a calculated one from the Materials Project"}, "values": {"conductivity_W_per_m_K": null}, "ground_state": {"method": "r²SCAN", "program": "dft", "energy_above_hull_meV_per_atom": 0, "magnetic_order": "none"}, "notes_on_the_results": {"notes": ["The conductivity isn't settled, since at 600 K the calculated widths of its phonons are on average 8.3% of their frequencies, and we trust this perturbation theory only up to 8%. The fitted force constants give no imaginary phonon.", "The solution itself came to 1.31 W/(m K), as a mean over directions. That and the figures below may be far off, and count as no values. In our tests, crystals that were too anharmonic mostly came out at 0.4 to 0.9 times their measured conductivities, but CuI at 4 times. The force constants were fitted to the forces in 36 randomly displaced supercells, with Born charges found by perturbation theory with r²SCAN.", "By direction, the solution came to 1.47 W/(m K) along a, 1.15 along b and 1.31 along c.", "The heat capacity is 2.83 MJ/(m³ K). In displacements as large as classical thermal motion's, the cubic forces are 23% of the harmonic ones. The strongest bonds set that figure, which says little of a loosely held atom. Over all the modes, most of which carry little heat, the phonons' widths are on average 8.3% of their frequencies. Four-phonon collisions make 19% of the scattering of those that carry the heat.", "Half of the heat is carried by phonons below 44 cm⁻¹, and nine tenths below 156, in a spectrum that reaches 825 and whose widest gap runs from 543 to 609. Half is carried by free paths of over 16 nm, in modes that hold 0.26% of the heat capacity. Half is carried by phonons that are faster than 2.9 km/s, and half by those that live longer than 4.3 ps. These medians follow whichever modes still carry the heat, so more scattering can raise them.", "By frequency, in steps of 50 cm⁻¹ from zero, the shares of the heat are 58, 26, 6, 2, 1, 1, 1, 1 and 1%, with 4% above 450. By branch, counted from the lowest at each wavevector, the first 6 carry 20, 32, 15, 7, 2 and 1%, and the other 114 together 23%.", "These are the 8 modes with the largest shares of the heat on this mesh of 125 wavevectors, each with its number of equivalent wavevectors, its frequency, speed and lifetime, and their joint share: branch 2 at q = (1/5, 0, 0), ×2, 27 cm⁻¹, 3.4 km/s, 27 ps, 8.2%; branch 3 at q = (1/5, 0, 0), ×2, 44 cm⁻¹, 5.5 km/s, 7.7 ps, 6.1%; branch 2 at q = (0, 0, 1/5), ×2, 33 cm⁻¹, 3.4 km/s, 13 ps, 5.0%; branch 2 at q = (0, 1/5, 0), ×2, 24 cm⁻¹, 3.1 km/s, 18 ps, 4.4%; branch 3 at q = (0, 1/5, 0), ×2, 41 cm⁻¹, 5.3 km/s, 6.0 ps, 4.3%; branch 4 at q = (1/5, 1/5, 0), ×4, 59 cm⁻¹, 5.0 km/s, 3.7 ps, 4.2%; branch 3 at q = (0, 0, 1/5), ×2, 49 cm⁻¹, 4.7 km/s, 4.3 ps, 3.4%; branch 2 at q = (0, 1/5, 1/5), ×4, 40 cm⁻¹, 3.0 km/s, 6.8 ps, 3.3%. The modes nearest Γ also stand for the longer waves that the mesh misses, so their shares, and those of the lowest frequencies, depend on the mesh. The four-phonon rates are sampled at random, so the lifetime and share of a mode that is scattered mostly that way can be far off.", "It would be 16% higher without four-phonon scattering, the same with one isotope of each element, and the same by relaxation times. Tunnelling between modes gives 41% of it, or 0.53 W/(m K), which is left out of the shares of the heat above. Our own correction for the longest sound waves, which phono3py's mesh samples poorly, gives 14% of the conductivity. In grains of 100 nm, whose walls scatter every phonon, it is 1.16 W/(m K), or 89% as much. That includes 0.53 W/(m K) of tunnelling, which was calculated again with the walls' scattering added to the modes' widths. Of the heat in those grains, tunnelling aside, half is carried below 49 cm⁻¹ and nine tenths below 214, and the lowest three branches carry 61%. With tunnelling, the conductivity within such a grain is 1.25 W/(m K) along a, 1.04 along b and 1.20 along c. Tunnelling isn't calculated again for the mean values without four-phonon scattering and with one isotope of each element, but is held at 0.53 W/(m K).", "By the fitted force constants, the lowest optical mode at Γ is 56 cm⁻¹, moving the atoms mostly along c, with 90% of its kinetic energy on Sr (82% on Sr2); and the lowest mode of the waves that double the cell, at q = (0, 1/2, 0), is 43 cm⁻¹, moving the atoms mostly along c, with 54% of its kinetic energy on Sr (40% on Sr2 and 15% on Sr1), 31% on Ta and 10% on N. A mode can be low because its atoms are heavy, so these shares needn't show which atom is held most loosely.", "At 600 K its phonons are strongly damped. Heat then also shifts their frequencies, which is left out, and can change the value by a third or more.", "A separate calculation of its harmonic spectrum, by frozen waves, found no imaginary mode at its own wavevectors."]}, "run_times": {"this_property": ["Drawing of randomly displaced supercells: 3 s on 4 vCPUs (AMD EPYC).", "r²SCAN single point, 40 runs: from 13 s (160 atoms, 2 k-points) to 53 s (160 atoms, 4 k-points) on 16 vCPUs, summing to 19 min.", "r²SCAN DFPT permittivity and Born charges with their ground state (40 atoms, 36 k-points, further k-points of its own for the field's response): 61 s on 16 vCPUs (Intel Xeon).", "phono3py and FourPhonon, phonon Boltzmann transport with three-phonon scattering and randomly sampled four-phonon processes, after a fit of force constants to given forces (40 atoms, 125 three-phonon q-points): 8.3 min on 16 vCPUs (AMD EPYC).", "Together these used 7.6 vCPU-hours."]}}